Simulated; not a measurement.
{"formula": "Sr11(CN2)2N6", "space_group": "P4_2/mnm", "property": "Bader charges", "method": {"name": "r²SCAN, with Bader's analysis of the density", "program": "our DFT code", "known_error": "In our tests on over 100 crystals, our DFT code's and VASP's mean charges of an element differed by 0.01 e in the median, and by about 0.3 e at most, in perchlorates, where our DFT code's match a calculation with all the electrons."}, "notes": ["Sites are numbered by element in the order of the structure's list, and are given only where an element's atoms differ by 0.05 e or more.", "A Bader charge is not an oxidation state: in a salt it's usually smaller, and in an alloy it also counts how the atoms share the space.", "Our own script averages the atoms' charges, and gives any maximum of the density on a bond between two like atoms of a non-metal or metalloid to those atoms."], "values": {"mean_charges_e": {"Sr": 1.41, "C": 1.58, "N": -1.86}, "charges_of_unlike_sites_e": {"Sr1": 1.48, "Sr2": 1.45, "Sr3": 1.38, "Sr4": 1.4, "N1": -1.65, "N2": -1.64, "N3": -1.97, "N4": -2.03}, "mean_basin_volumes_Å3": {"Sr": 20.1, "C": 7.4, "N": 22.2}}, "structure": {"cell": {"a": 15.372, "c": 3.868}, "sites": [["Sr", "2a", 0, 0, 0], ["Sr", "4f", 0.1705, 0.1705, 0], ["Sr", "8i", 0.1185, 0.6118, 0], ["Sr", "8i", 0.2948, 0.4795, 0], ["C", "4g", 0.1813, 0.8187, 0], ["N", "4g", 0.1244, 0.8756, 0], ["N", "4g", 0.2379, 0.7621, 0], ["N", "4g", 0.4087, 0.5913, 0], ["N", "8i", 0.0328, 0.31, 0]], "relaxed_in": "r²SCAN", "starting_structure": "a calculated one from the Materials Project"}, "ground_state": {"method": "r²SCAN", "program": "our DFT code", "energy_above_hull_meV_per_atom": 0, "magnetic_order": "none"}, "notes_on_the_results": {"notes": ["The remaining notes are on the crystal's structure and ground state.", "At its size, the gap in r²SCAN is typically 20 to 40% too narrow, by our tests, and can be under half the real one."]}, "run_times": {"this_property": ["Our DFT code, r²SCAN single point with Bader charges (46 atoms, 40 k-points): 24 s on 16 vCPUs (AMD EPYC)."]}}